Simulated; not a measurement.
{"formula": "Mg3Cu4Al7", "space_group": "C2/m", "property": "orbital make-up of the electronic states", "method": {"name": "r²SCAN, with Löwdin's projections of the states", "program": "our DFT code", "known_error": "In our tests on 61 crystals, our DFT code and VASP agreed within 0.05 eV on a centre and 1 point on a share nine times in ten, but another choice of orbitals often changes a share by 10 to 60% of itself, and typically moves a centre by 0.1 eV, or by 0.3 for an early metal's d and 0.7 for a metal's p."}, "notes": ["Our DFT code projects the states on free atoms' orbitals, made orthogonal by Löwdin's method, and our own script averages over energy, so counts and shares are approximate.", "A shell's centre is the mean energy of the middle 80% of its filled states, over all its element's atoms, and its marks are the means around their 10% and 90% points. Its count includes its share of the bonds, so a formally empty shell has one too.", "Energies are from the Fermi level, and states are counted down to −12 eV, or −17 for Al 3p. A shell may have gaps between its marks, so its centre is a mean and needn't be a level. Weight in a distant band can pull a mark far out, and the centre too.", "Densities of states are of both spins, and are converged to about 5%, except beside narrow peaks and in dips. Those at the Fermi level are averaged over about 0.1 eV, so beside a steep edge they take in its tail.", "The rest of the states lies in shells that aren't named, such as most elements' outer s, or in no orbital, as between the atoms. Most metals' empty p shells aren't projected on, so their neighbours' counts and shares take in part of that weight."], "structure": {"cell": {"a": 14.427, "b": 4.006, "c": 9.361, "beta": 123.73}, "sites": [["Mg", "2a", 0, 0, 0], ["Mg", "4i", 0.3082, 0, 0.2982], ["Cu", "4i", 0.1106, 0, 0.8198], ["Cu", "4i", 0.3309, 0, 0.7341], ["Al", "2c", 0, 0, 0.5], ["Al", "4i", 0.1655, 0, 0.4248], ["Al", "4i", 0.3192, 0, 0.9857], ["Al", "4i", 0.4887, 0, 0.7006]], "relaxed_in": "r²SCAN", "starting_structure": "a calculated one from the Alexandria database"}, "values": {"filled_shells": {"Cu 3d": {"electrons_per_atom": 9.7, "centre_eV": -3.97, "lower_mark_eV": -4.7, "upper_mark_eV": -3.1}, "Al 3p": {"electrons_per_atom": 2.6, "centre_eV": -3.7, "lower_mark_eV": -7.7, "upper_mark_eV": -0.7}}, "states_at_the_fermi_level_per_eV_per_atom": 0.26, "mean_states_per_eV_per_atom_in_ranges_from_the_fermi_level": {"−1.5 to 0 eV": 0.33, "−0.3 to 0 eV": 0.28, "0 to 0.3 eV": 0.26, "0 to 1.5 eV": 0.3}, "shares_at_the_fermi_level_percent": {"Al 3p": 57, "Cu 3d": 7, "the rest": 36}, "states_at_the_fermi_level_per_eV_per_atom_of_its_element": {"Cu 3d": 0.065, "Al 3p": 0.3}}, "ground_state": {"method": "r²SCAN", "program": "our DFT code", "energy_above_hull_meV_per_atom": 73, "magnetic_order": "none"}, "notes_on_the_results": {"notes": ["Within 1.5 eV of the Fermi level the density of states, per eV and atom and averaged over about 0.1 eV, is highest (0.38) at −1.15 eV. Within 1.5 eV of the Fermi level it is lowest (0.26) at +0.25 eV."]}, "run_times": {"this_property": ["Our DFT code, r²SCAN single point with density of states (14 atoms, 10×10×10 k-mesh, 18×18×18 k-mesh for the density of states): 2.6 min on 16 vCPUs (Intel Xeon)."]}}